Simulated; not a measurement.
{"step": "Al(CH3)2Cl* → Al(CH3)Cl* + CH3*", "face": "Co(0001)", "about": "Part of a network of reactions for the thermal atomic layer deposition of Co on itself. The slab was cut from the crystal at rev-vdW-DF2's lattice (a = 2.478, c = 4.003 Å), and is 6.0 Å thick, with its lowest 50% of atoms held. It's a magnet in rev-vdW-DF2, with up to 1.7 μB on an atom, and the learned potentials that proposed its structures take no spin. In rev-vdW-DF2's tests of this slab with Cl, CO and an adatom, a finer k-mesh than the energies' moved an energy of adsorption by up to 0.02 eV (1.2%), a wider cell (where the site was the same) by 0.01 eV (0.7%), and more held layers by 0.02 eV (0.9%), where the percentages are of those energies' mean size. r²SCAN+rVV10 makes the clean slab a stronger magnet than rev-vdW-DF2 does (1.80 μB an atom against 1.67), and can stand apart on it: counted from CH₄ and H₂, it puts a C atom 0.67 eV higher, against at most 0.13 on the pure metals without spin.", "method": "Plane-wave PAW DFT in our DFT code. rev-vdW-DF2 made the structures and vibrations, from starts that learned potentials proposed, and r²SCAN+rVV10, optB88-vdW and RPBE are single points on those structures. optB88-vdW is close kin to rev-vdW-DF2, so their agreement shows little, and RPBE has no dispersion, so it binds large fragments too weakly. A star marks what is adsorbed. Each fragment is alone in its cell on a clean face, where a film that grows is crowded and rough. Energies are electronic, with no zero-point energy unless they say so. The slab is Co64, with its lowest 32 atoms held, in a cell of 0.85 nm² by 25 Å, with a dipole correction. Its k-mesh is 2×2 shifted for structures and 3×3 shifted for energies, which are extrapolated from a Gaussian smearing of 0.2 eV. Each energy had a search for lower electronic states. rev-vdW-DF2's also tested for a magnet, and the other methods have spin only where it found one. Wavenumbers are with the slab held still, so by the reduced mass the stretch of a bond to one of its atoms is too low, by up to about half where that atom is much the lighter. Reactants and products are each at their lowest found, and apart, from runs that aren't among those timed here. For a metal complex that any cycle doses, a whole silane, H2, O2, O3 and N2O, that is only among the forms in which it lands from the gas. Free molecules and solids were relaxed in rev-vdW-DF2 too, in cells and meshes of their own, and each method has one cutoff for them and the slab. Atoms count as bonded within 1.22 times the sum of their covalent radii plus 0.1 Å, and hollows of different stacking aren't told apart.", "search": "The learned potential PET-MAD began 18 scans and 40 guesses with the bonds half made, and refined the lowest. Another learned potential climbed from 32 copies of the lowest tops. DFT tried 2 of the lowest paths, and a lower one may exist. Moves between sites and conformers are taken to be faster than the step. One calculator jumped between all these structures, which is the likely cause of any warning on its trajectory's energy.", "known_errors": ["Against 15 barriers of small molecules on Ru, Rh, Ir and NiAl, derived from measurements (three are those of functionals that match molecular beams, one of them RPBE), the mean absolute error was 0.41 eV (46% of the mean size) in rev-vdW-DF2, 0.50 (55%) in r²SCAN+rVV10, 0.35 (39%) in optB88-vdW and 0.16 (18%) in RPBE. On average rev-vdW-DF2 put the 7 from the gas 0.56 eV (77%) too low, the 5 splittings on the surface 0.29 eV (31%) too low and the 3 recombinations 0.28 eV (22%) too high. In rev-vdW-DF2, 29 differences between them of over 0.2 eV (0.87 on average) were 58% off, and 86% had the right sign. So rev-vdW-DF2 missed our pass mark (0.2 eV and 25%, with differences under 50% off and 85% right in sign). RPBE met it. Trends between faces are barely tested. No measured case had a halogen, a precursor or a large ligand, or was on Mo or a silicide.", "In all 26 whole reactions that were checked against tabulated enthalpies (of metal halides, carbonyls and RuO₄), all four methods put the way from the gaseous precursor to the film too far uphill, by a mean 1.6 to 1.9 eV a molecule (47% to 57% of the mean size). Their spread doesn't show this error, and how it's shared among the steps is unknown.", "A random 162 steps were searched again on PET-MAD alone, about three times as hard and from another seed. In rev-vdW-DF2 its top was over 0.1 eV lower (about 14% of a typical barrier) in 24, and that much higher in 11. Only 10 of the lower ones were converged saddles that lead to the products, and those were at most 0.5 eV lower.", "As a test of the program alone, VASP made r²SCAN+rVV10 single points on the same structures for 1099 steps of smaller fragments without spin. Its barriers differed from our DFT code's by a mean 0.004 eV (0.6% of their mean size), and by at most 0.03."], "outcome": "On the lowest proposed path DFT couldn't converge this step's saddle, so the barrier is only an estimate, which may be too high or too low. The top is no stationary point: DFT relaxed it with its reacting coordinates held where PET-MAD's path was highest, and with springs on any other bond within the adsorbate that was about to part. Its distances from the slab were held too, as a first relaxation slid away from that point or was otherwise unsound. ", "in_rev-vdW-DF2": {"apart": {"Al(CH3)Cl*": "Al to 3 Co; Cl to 1 Co", "CH3*": "C to 3 Co"}, "at_the_top": {"bonds_to_the_slab_Å": {"C2–Co(s)": [2.31]}, "own_bonds_Å": {"Al1–C2": 1.94, "Al1–C6": 1.94, "Al1–Cl10": 2.13}, "bader_charge_e": -0.02, "bader_charges_e": {"Al1": 2.26, "C2": -0.84, "C6": -0.74, "Cl10": -0.82}, "work_function_eV": {"clean": 5.21, "with_it": 4.11}, "d_band_centre_of_the_bonded_atoms_when_clean_eV": -1.39, "moment_of_the_cell_μB": {"clean": 106.89, "with_it": 106.56}, "largest_move_of_a_slab_atom_Å": 0.13, "wavenumbers_cm-1": "27i 14i 30 47 50 69 108 152 165 211 229 432 598 607 635 708 715 746 1041 1188 1313 1353 1401 1402 2574 2690 2941 3009 3012 3026", "structure_Å": "Al1 0.00 0.00 3.79; C2 -1.16 -0.78 2.44; H3 -1.61 0.08 1.89; H4 -1.95 -1.45 2.81; H5 -0.44 -1.38 1.81; C6 0.04 -0.43 5.68; H7 -0.19 0.46 6.29; H8 1.05 -0.76 5.98; H9 -0.68 -1.22 5.94; Cl10 1.37 1.47 3.07; Co(s) -1.14 -0.70 0.13"}}, "notes": ["Al(CH3)2Cl* has no energy, as it relaxed to Al(CH3)2* + Cl*."], "doubts": ["Some of these results are doubtful; see the notes after them."], "notes_on_the_results": {"doubts": ["On PET-MAD the molecule broke as it landed in 111 of 112 tries, so it probably also has a faster way to split than this one."]}, "run_times": ["a search for a fragment's poses with the learned potential PET-MAD (74 atoms): 1,837 s on 16 vCPUs (Intel Xeon).", "a search for a step's saddles with the learned potential PET-MAD (74 atoms): 1,656 s on 16 vCPUs (AMD EPYC).", "rev-vdW-DF2 search for a saddle and its ends in our DFT code, with the learned potential PET-MAD choosing the steps (74 atoms): 1,985 s on 16 vCPUs (AMD EPYC).", "rev-vdW-DF2 relaxation of a slab in our DFT code (64 atoms): 82 s on 16 vCPUs (Intel Xeon).", "rev-vdW-DF2 single point on a slab in our DFT code, with a search for lower electronic states, 3 runs (64 to 74 atoms): 125 to 431 s each on 16 vCPUs (AMD EPYC, Intel Xeon).", "r²SCAN+rVV10 single point on a slab in our DFT code, with a search for lower electronic states, 2 runs (64 to 74 atoms): 301 to 857 s each on 16 vCPUs (AMD EPYC, Intel Xeon).", "optB88-vdW single point on a slab in our DFT code, with a search for lower electronic states, 2 runs (64 to 74 atoms): 136 to 395 s each on 16 vCPUs (AMD EPYC).", "RPBE single point on a slab in our DFT code, with a search for lower electronic states, 2 runs (64 to 74 atoms): 103 to 178 s each on 16 vCPUs (AMD EPYC).", "searches for saddles and their ends with a learned potential, and not DFT (74 atoms): 22 s on one shared H100.", "rev-vdW-DF2 relaxation of a held top in our DFT code, with the learned potential PET-MAD choosing the steps (74 atoms): 201 s on 16 vCPUs (Intel Xeon).", "rev-vdW-DF2 force constants of an adsorbate by finite differences in our DFT code, 2 runs (74 atoms): 843 to 1,946 s each on 16 vCPUs (Intel Xeon)."]}